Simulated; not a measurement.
{"fragment": "iPr-amd", "formula": "C8H17N2", "abbreviations": {"iPr-amd": "N,N'-diisopropylacetamidinate, C8H17N2"}, "face": "CoSi₂(110)", "about": "Part of a network of reactions for the thermal atomic layer deposition of CoSi2 on itself. The slab was cut from the crystal at rev-vdW-DF2's lattice (a = 5.349 Å), and is 7.6 Å thick, with its lowest 60% of atoms held and Co and Si outermost. In rev-vdW-DF2 its surface energy is 16% above that of the lowest face that was tried, (111), at chemical potentials midway between those of the film's equilibria with its two neighbouring solids. In rev-vdW-DF2's tests of this slab with Cl, CO and an adatom, a finer k-mesh than the energies' moved an energy of adsorption by up to 0.03 eV (1.8%), a wider cell (where the site was the same) by 0.02 eV (1.3%), and more held layers by 0.03 eV (1.8%), where the percentages are of those energies' mean size.", "method": "Plane-wave PAW DFT. rev-vdW-DF2 made the structures and vibrations, from starts that learned potentials proposed, and r²SCAN+rVV10, optB88-vdW and RPBE are single points on those structures. optB88-vdW is close kin to rev-vdW-DF2, so their agreement shows little, and RPBE has no dispersion, so it binds large fragments too weakly. A star marks what is adsorbed. Each fragment is alone in its cell on a clean face, where a film that grows is crowded and rough. Energies are electronic, with no zero-point energy unless they say so. The slab is Co40Si80, with its lowest 72 atoms held, in a cell of 1.62 nm² by 25 Å, with a dipole correction. Its k-mesh is 2×2 shifted for structures and 2×2 shifted for energies, which are extrapolated from a Gaussian smearing of 0.2 eV. Each energy had a search for lower electronic states. rev-vdW-DF2's also tested for a magnet, and the other methods have spin only where it found one. Free molecules and solids were relaxed in rev-vdW-DF2 too, in cells and meshes of their own, and each method has one cutoff for them and the slab. Atoms count as bonded within 1.22 times the sum of their covalent radii plus 0.1 Å, and hollows of different stacking aren't told apart. Wavenumbers are with the slab held still, so by the reduced mass the stretch of a bond to one of its atoms is too low, by up to about half where that atom is much the lighter.", "search": "The learned potential PET-MAD relaxed 112 starts, which were made by docking it at random sites. It then tried 96 changes to the lowest. Another learned potential relaxed 144 more starts. DFT relaxed 4 of the proposed structures.", "known_errors": ["Against 9 binding energies of H, O and small molecules on Ru, Rh and Ir, derived from measurements, the mean absolute error was 0.33 eV (29% of the mean size) in rev-vdW-DF2, 0.49 (43%) in r²SCAN+rVV10, 0.33 (29%) in optB88-vdW and 0.29 (25%) in RPBE. In rev-vdW-DF2, all of them were too strong. RPBE's error is mostly that of NH₃ and two alkanes, which it binds too weakly or not at all. In rev-vdW-DF2, 7 differences between them of over 0.2 eV (0.61 on average) were 25% off, and 100% had the right sign. So rev-vdW-DF2 missed our pass mark (0.2 eV and 25%, with differences under 50% off and 85% right in sign). Trends between faces are barely tested. No measured case had a halogen, a precursor or a large ligand, or was on Mo or a compound.", "A random 75 early fragments were searched again, about three times as hard and from another seed. In rev-vdW-DF2 that found a state over 0.1 eV lower (3% of a mean formation energy) in 6 of them, by at most 0.8 eV. The larger ones among them had had about 50 to 65 starts on PET-MAD, where later ones have 112."], "first_starts_that_became_something_else_on_PET-MAD": {"cyclo[C(CH3)N(CH(CH3)2)N(CH(CH3)2)]*": 1}, "formation_energy_eV": {"reaction": "8 CH4(g) + 2 NH3(g) → iPr-amd* + 10.5 H2(g)", "rev-vdW-DF2": 5.06, "r²SCAN+rVV10": 5.77, "optB88-vdW": 4.86, "RPBE": 8.41, "range": "3.55 eV, 59% of their mean size (0.91 eV without RPBE)", "signs": "agree"}, "in_rev-vdW-DF2": {"bonded": "N to 1 Co; N to 1 Si", "bonds_to_the_slab_Å": {"N6–Co(s)": [1.97], "N17–Si(s)": [1.84]}, "own_bonds_Å": {"C1–C5": 1.51, "C5–N6": 1.32, "N6–C7": 1.5, "C7–C9": 1.54, "C7–C13": 1.53, "C5–N17": 1.36, "N17–C18": 1.49, "C18–C20": 1.53, "C18–C24": 1.53}, "bader_charge_e": -0.66, "bader_charges_e": {"C1": 0.03, "C5": 1.0, "N6": -1.08, "C7": 0.31, "C9": 0.02, "C13": 0.02, "N17": -1.39, "C18": 0.31, "C20": 0.01, "C24": 0.01}, "work_function_eV": {"clean": 5.1, "with_it": 4.16}, "d_band_centre_of_the_bonded_atoms_when_clean_eV": -1.15, "largest_move_of_a_slab_atom_Å": 0.24, "poses_and_their_eV_above_it_on_the_structures_mesh": [["N to 1 Co; N to 1 Si", 0.0], ["N to 1 Co; N to 1 Si", 0.03], ["N to 1 Co; N to 1 Si", 0.08], ["C to 1 Co and 1 Si; N to 1 Co and 1 Si (×2)", 0.41]], "structure_Å": "C1 0.00 0.00 4.15; H2 0.48 -0.96 4.39; H3 0.66 0.80 4.50; H4 -0.94 0.07 4.70; C5 -0.23 0.09 2.66; N6 -1.37 -0.28 2.10; C7 -2.49 -0.82 2.92; H8 -3.18 -1.23 2.17; C9 -2.16 -2.05 3.80; H10 -1.76 -1.81 4.78; H11 -1.46 -2.71 3.27; H12 -3.09 -2.61 3.95; C13 -3.28 0.28 3.62; H14 -2.73 0.78 4.43; H15 -4.20 -0.14 4.05; H16 -3.57 1.05 2.89; N17 0.77 0.56 1.87; C18 2.05 1.13 2.40; H19 2.62 1.34 1.48; C20 1.88 2.49 3.10; H21 1.54 2.41 4.14; H22 1.17 3.12 2.54; H23 2.85 3.00 3.11; C24 2.92 0.15 3.20; H25 2.65 0.10 4.27; H26 2.87 -0.87 2.78; H27 3.97 0.48 3.14; Co(s) -1.69 -0.11 0.17; Si(s) 0.42 0.79 0.08"}, "run_times": ["a search for a fragment's poses with the learned potential PET-MAD (147 atoms): 1,376 s on 16 vCPUs (Intel Xeon).", "relaxations with a learned potential, and not DFT (147 atoms): 20 s on one shared H100.", "rev-vdW-DF2 relaxation of a slab, 5 runs (120 to 147 atoms): 55 to 749 s each on 16 vCPUs (AMD EPYC, Intel Xeon).", "rev-vdW-DF2 single point on a slab, with a search for lower electronic states, 3 runs (120 to 147 atoms): 35 to 786 s each on 16 vCPUs (AMD EPYC).", "r²SCAN+rVV10 single point on a slab, with a search for lower electronic states, 2 runs (120 to 147 atoms): 339 to 438 s each on 16 vCPUs (Intel Xeon).", "optB88-vdW single point on a slab, with a search for lower electronic states, 2 runs (120 to 147 atoms): 44 to 66 s each on 16 vCPUs (AMD EPYC).", "RPBE single point on a slab, with a search for lower electronic states, 2 runs (120 to 147 atoms): 38 to 92 s each on 16 vCPUs (AMD EPYC, Intel Xeon).", "rev-vdW-DF2 force constants of an adsorbate by finite differences in the DFT code, 5 runs (147 atoms): 977 to 2,436 s each on 16 vCPUs (Intel Xeon)."]}